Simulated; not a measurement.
{"formula": "Na4Y3TiS8", "space_group": "R-3m", "property": "band gap", "method": {"name": "HSE06, without phonons or spin–orbit coupling", "program": "dft", "known_error": "In our tests on 44 magnetic insulators of 3d metals, HSE06 missed the measured gap, mostly an edge of absorption, by 0.7 eV on average, and was usually too wide."}, "notes": ["HSE06 can hold up moments and open a false gap in a compound that is really a metal, as many with one d electron or a mixed valence are.", "The remaining notes are on the crystal's structure and ground state.", "r²SCAN can choose the wrong magnetic order, or give one to a crystal that really has none."], "caution": "The crystal's structure or ground state is in some doubt; see the notes after the results.", "values": {"band_gap_eV": 2.19, "gap_type": null, "least_direct_gap_eV": null, "sizes_of_the_largest_moments_within_atomic_spheres_μB": {"Ti": 0.85}}, "structure": {"cell": {"a": 7.794, "c": 19.823}, "sites": [["Na", "3a", 0, 0, 0], ["Na", "9e", 0.5, 0, 0], ["Y", "9d", 0.5, 0, 0.5], ["Ti", "3b", 0, 0, 0.5], ["S", "6c", 0, 0, 0.244], ["S", "18h", 0.1583, 0.8417, 0.5738]], "relaxed_in": "r²SCAN", "starting_structure": "a calculated one from the Alexandria database"}, "ground_state": {"method": "r²SCAN", "program": "dft", "energy_above_hull_meV_per_atom": 32, "band_gap_eV": 0.6, "magnetic_order": "antiferromagnetic", "kind_of_order_is_decided_in_this_method": false}, "notes_on_the_results": {"notes": ["Whether the gap is direct is left open, since the calculated cell, of 32 atoms, is nearly 8 copies of a smaller one, whose bands it folds together.", "The remaining notes are on the crystal's structure and ground state.", "The magnetic order is undecided, since the lowest states are too close to rank with confidence.", "The gap depends on the order: in r²SCAN and on the same k-points, another state, with a net moment of 1.0 μB per formula unit, has a gap that is 0.12 eV narrower.", "In its magnetic order, a distortion shifts atoms by up to 0.03 Å, which is averaged out in the structure that is given."]}, "run_times": {"this_property": ["HSE06 single point with band energies (32 atoms, 15 k-points, bands at 7 k-points, spin-polarised): 2.8 min on 32 vCPUs (Intel Xeon)."]}}